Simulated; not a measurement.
{"kind": "a ferroelectric domain wall's energy and its barrier to moving", "material": "ZrO₂", "phase": "the polar orthorhombic phase (Pca2₁), with its long axis a, its polar and spacer layers of oxygen stacked along b, and its polar axis c. Its non-polar parent is taken as the cubic fluorite", "condition": "a bulk crystal strained across its polar axis, by −3% along a and 0% along b, with c relaxed, as in a film", "wall": "180° wall on (010), with the tetragonal pattern reversed and the polar layers in register, which is locally Pbca", "domains": "B is A under the operation (a,b,−c) about a cation's site of the cubic fluorite. The tetragonal pattern is the oxygen columns' alternating shift along a.", "route": "As the wall moves, each oxygen stays within its own tetrahedron of cations. A layer at the wall can shear into the monoclinic phase, which may be lower, and isn't counted as a form of this wall.", "method": "Plane-wave PAW DFT at 0 K, with no applied field and no zero-point energy, in our DFT code, whose builds are named with the runs below. The main method is r²SCAN+rVV10, on whose forces the structures were relaxed. The periodic cell has 132 sites and two walls, and is 56 Å long. Its first two vectors are the single domain's, and its third was free, under that domain's own stress, so that the energies are enthalpies. The two domains were joined at a plane and relaxed, from 1 start. The learned potential PET-MAD then relaxed 15 shaken or shifted copies of one wall, and found no other low form that passed our tests, which bar a sheared one. The step is a climbing elastic band of 9 images, on which one wall moves by 5.06 Å to its next like place, everywhere at once. PET-MAD relaxed 4 starting paths, and DFT 2 of them, with steps that the potential proposed. The barrier counts from the wall's own form, and a band can pass a monoclinic layer that lies lower than its images show. For those starts and steps, a rough term for long-range electric fields was added to the potential. All that was done again in r²SCAN and PBEsol, each from its own relaxed crystal. The values in LDA and HSE06 are single points on the main method's structures, stretched to each one's own lattice, which tend to agree better than separate relaxations would. Our DFT code's energies are on a 4×4×1 k-mesh through Γ, where the relaxations had it shifted, at a cutoff of 540 eV (510 in HSE06). Its search for lower electronic states was on for each of those points, which were closed shells, without spin. A real wall moves far more easily, by small nuclei and with the help of heat.", "numerical_checks": "In a few early wurtzites and PbTiO₃, VASP's wall energies and barriers on the same structures lay within 3% of these. In 19 walls a search three times as wide changed no energy by over 0.1%, and lowered no barrier by over 3.4 mJ/m² (7%). In short cells of 17 wurtzites and PbTiO₃ the RPA's wall energies lay 3 to 14% over r²SCAN's, and its barriers within 9%. In AgI, CuI and CuBr its energies were 25 to 290% higher, and its barriers up to 41%. In nine fluorites its energies lay within 3%, but for the Pbca wall's, which were about 10 mJ/m² (35 to 71%) lower, and its barriers were up to 54% higher. In longer cells GaN's values moved by under 1%, and the energy and barrier of PbTiO₃'s 90° wall by 1.5 and 11%.", "series": ["The 180° wall on (010), with the tetragonal pattern reversed and the polar layers in register, which is locally Pbca, moving so that each oxygen stays within its own tetrahedron of cations, in bulk ZrO₂ that is strained across its polar axis, changing the strain along a"], "lab_check": "No measured wall energy, barrier or binding energy was found for HfO₂ or ZrO₂, so these values are unchecked. Of the first twelve 180° walls calculated in Hf₀.₅Zr₀.₅O₂, the main method's lowest is the one that is locally Pbca, which is the one that has been imaged (PMC8814215). That is a weak test, since earlier calculations agree. A preprint's line scans find more La at two of HfO₂'s walls than in the domains (arXiv:2603.15041), and our mark, set beforehand, was that La paired with a vacancy binds by over 0.05 eV at more than half of the walls. It does so at four of the six that were calculated, one of them by only 0.07 eV, and the other two give no binding, since the vacancy hops. That too is weak, as it tests only a sign, and our rule for telling a hop was settled after those runs.", "wall_energy_mJ_per_m2": {"r²SCAN+rVV10": -42.0, "r²SCAN": -34.4, "PBEsol": -33.1, "LDA": -35.9, "HSE06": -29.0}, "barrier_to_one_step_mJ_per_m2": {"r²SCAN+rVV10": 324.1, "r²SCAN": 317.6, "PBEsol": 315.5, "LDA": 275.3, "HSE06": 298.3}, "agreement": "The methods agree on the sign of the wall's energy, and span 31% of the largest value. The methods agree on the sign of the barrier, and span 15% of the largest value.", "frame": "The wall lies in the xy plane, with the domain A above it and B below, and a step moves it upwards, so that B grows. From the non-polar parent, A's cations are shifted against its anions towards +x, and B's towards −x, and at a 90° wall both towards +z as well. A row is a line of atoms along x.", "in_r²SCAN+rVV10": {"single_domain": {"lattice_Å": {"a": 5.113, "b": 5.06, "c": 5.132}, "tensile_stress_GPa": {"a": -11.3, "b": -3.8, "c": 0.0}, "change_of_polarisation_as_the_wall_passes_by_Berry_phases_µC_per_cm2": 115.8}, "expansion_across_the_wall_pm": -3, "offset_of_A's_cation_lattice_from_B's_along_x_and_y_pm": [-7, 0], "rows_across_the_wall": {"columns": "element, height above the wall (Å), shift along x (Å) from the middle of its four cations in the cubic parent", "rows": ["O -7.6 0.581", "O -7.6 0.583", "O -5.1 0.012", "O -5.1 0.010", "O -2.5 0.605", "O -2.5 0.617", "O 0.0 0.014", "O 0.0 -0.013", "O 2.5 -0.617", "O 2.5 -0.606", "O 5.0 -0.011", "O 5.0 -0.011", "O 7.6 -0.582", "O 7.6 -0.579"]}, "bonds_and_charges": {"about": "An ion's neighbours are the counter-ions within 1.27 times the mean of its three shortest bonds.", "in_a_domain": {"O": {"least_and_most_Bader_charge": [-1.35, -1.34]}, "Zr": {"ions_by_number_of_neighbours": {"7": 4}, "shortest_mean_longest_bond_Å": [2.032, 2.146, 2.237], "least_and_most_Bader_charge": [2.69, 2.69]}}, "within_2.9_Å_of_the_wall": {"O": {"least_and_most_Bader_charge": [-1.35, -1.34]}, "Zr": {"ions_by_number_of_neighbours": {"7": 4}, "shortest_mean_longest_bond_Å": [2.032, 2.144, 2.22], "least_and_most_Bader_charge": [2.69, 2.69]}}, "the_same_at_the_top_of_the_step": {"O": {"least_and_most_Bader_charge": [-1.36, -1.32]}, "Zr": {"ions_by_number_of_neighbours": {"7": 2, "8": 2}, "shortest_mean_longest_bond_Å": [2.028, 2.179, 2.467], "least_and_most_Bader_charge": [2.69, 2.71]}}}, "step": {"wall's_area_in_the_cell_Å2": 26.2, "images'_energies_meV": [0, 111, 379, 530, 367, 225, 362, 530, 375, 112, 0], "share_of_the_step's_dipole_by_formal_charges": [0.0, 0.09, 0.21, 0.36, 0.5, 0.51, 0.5, 0.63, 0.79, 0.91, 1.0], "furthest_move": "O, by 1.77 Å", "order": "The cell's 2 moving rows go one after another.", "field_that_would_tilt_every_image_below_the_start_to_first_order_MV_per_cm": 19.0}}, "in_r²SCAN": {"lattice_Å": {"a": 5.127, "b": 5.072, "c": 5.144}, "tensile_stress_GPa": {"a": -11.0, "b": -3.6, "c": 0.0}, "change_of_polarisation_as_the_wall_passes_by_Berry_phases_µC_per_cm2": 112.8}, "in_PBEsol": {"lattice_Å": {"a": 5.099, "b": 5.05, "c": 5.122}, "tensile_stress_GPa": {"a": -10.9, "b": -3.7, "c": 0.0}, "change_of_polarisation_as_the_wall_passes_by_Berry_phases_µC_per_cm2": 116.7}, "band_edges": {"about": "On the k-mesh, with the potentials lined up in the middles of the domains.", "r²SCAN+rVV10": {"gap_of_a_single_domain_eV": 4.43, "gap_of_the_cell_with_walls_eV": 4.338, "shifts_of_its_valence_and_conduction_edges_eV": [-0.01, -0.1]}, "HSE06": {"gap_of_a_single_domain_eV": 5.567, "gap_of_the_cell_with_walls_eV": 5.475, "shifts_of_its_valence_and_conduction_edges_eV": [-0.01, -0.1]}}, "structure_in_r²SCAN+rVV10": {"about": "The atoms within 5.5 Å of the plane where the domains were joined, in Å.", "cell": [[5.132, 0.0, 0.0], [0.0, 5.113, 0.0], [-0.001, 0.0, 55.612]], "atoms": ["O 1.330 1.337 -4.844", "O 3.896 1.218 -4.844", "O 1.328 3.896 -5.258", "O 3.894 3.773 -5.257", "Zr 0.037 2.713 -3.875", "Zr 2.604 -0.158 -3.875", "O 1.917 0.643 -2.131", "O 4.483 1.912 -2.131", "O 1.928 3.203 -2.913", "O 4.494 4.466 -2.913", "Zr 0.019 0.163 -1.169", "Zr 2.585 2.392 -1.168", "O 1.300 1.331 0.220", "O 3.866 1.225 0.219", "O 1.272 3.782 -0.224", "O 3.838 3.887 -0.224", "Zr -0.015 2.720 1.164", "Zr 2.551 -0.164 1.164", "O 0.642 1.910 2.909", "O 3.208 0.645 2.909", "O 0.653 4.469 2.127", "O 3.220 3.199 2.127", "Zr -0.033 0.157 3.871", "Zr 2.533 2.399 3.870", "O 1.241 1.216 5.253", "O 3.808 1.340 5.252", "O 1.241 3.775 4.839", "O 3.807 3.894 4.839"]}, "run_times": ["r²SCAN+rVV10 relaxation of the unit cell in our DFT code, with starts or steps proposed by the learned potential PET-MAD, and its Berry phases, 2 runs (12 atoms): 42 to 50 s each on 8 vCPUs (AMD EPYC).", "r²SCAN+rVV10 relaxations and elastic bands of a clean wall in our DFT code, with starts or steps proposed by the learned potential PET-MAD and a rough term for long-range fields, 2 runs (132 atoms): 4,829 to 15,063 s each on 16 vCPUs (AMD EPYC, Intel Xeon).", "r²SCAN+rVV10 single points in our DFT code, with a search for lower electronic states (132 atoms): 1,065 s on 16 vCPUs (Intel Xeon).", "LDA relaxation of the unit cell in our DFT code, with starts or steps proposed by the learned potential PET-MAD, and its Berry phases, 2 runs (12 atoms): 42 to 82 s each on 8 vCPUs (AMD EPYC, Intel Xeon).", "LDA single points in our DFT code, with a search for lower electronic states (132 atoms): 295 s on 16 vCPUs (Intel Xeon).", "HSE06 relaxation of the unit cell in our DFT code, with starts or steps proposed by the learned potential PET-MAD, 2 runs (12 atoms): 51 to 132 s each on 8 vCPUs (AMD EPYC, Intel Xeon).", "HSE06 single points in our DFT code, with a search for lower electronic states (132 atoms): 4,524 s on 32 vCPUs (Intel Xeon).", "r²SCAN relaxation of the unit cell in our DFT code, with starts or steps proposed by the learned potential PET-MAD, and its Berry phases, 2 runs (12 atoms): 49 s each on 8 vCPUs (AMD EPYC).", "r²SCAN relaxations and elastic bands of a clean wall in our DFT code, with starts or steps proposed by the learned potential PET-MAD and a rough term for long-range fields (132 atoms): 4,900 s on 16 vCPUs (AMD EPYC).", "r²SCAN single points in our DFT code, with a search for lower electronic states (132 atoms): 626 s on 16 vCPUs (AMD EPYC).", "PBEsol relaxation of the unit cell in our DFT code, with starts or steps proposed by the learned potential PET-MAD, and its Berry phases, 2 runs (12 atoms): 49 to 51 s each on 8 vCPUs (AMD EPYC).", "PBEsol relaxations and elastic bands of a clean wall in our DFT code, with starts or steps proposed by the learned potential PET-MAD and a rough term for long-range fields (132 atoms): 5,177 s on 16 vCPUs (AMD EPYC).", "PBEsol single points in our DFT code, with a search for lower electronic states (132 atoms): 192 s on 16 vCPUs (Intel Xeon)."]}